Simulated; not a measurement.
{"formula": "Y3RhCu3", "space_group": "C2/m", "property": "orbital make-up of the electronic states", "method": {"name": "r²SCAN, with Löwdin's projections of the states", "program": "our DFT code", "known_error": "In our tests on 61 crystals, our DFT code and VASP agreed within 0.05 eV on a centre and 1 point on a share nine times in ten, but another choice of orbitals often changes a share by 10 to 60% of itself, and typically moves a centre by 0.1 eV, or by 0.3 for an early metal's d and 0.7 for a metal's p."}, "notes": ["Our DFT code projects the states on free atoms' orbitals, made orthogonal by Löwdin's method, and our own script averages over energy, so counts and shares are approximate.", "A shell's centre is the mean energy of the middle 80% of its filled states, over all its element's atoms, and its marks are the means around their 10% and 90% points. Its count includes its share of the bonds, so a formally empty shell has one too.", "Energies are from the Fermi level, and states are counted down to −12 eV, or −17 for Y 4d. A shell may have gaps between its marks, so its centre is a mean and needn't be a level. Weight in a distant band can pull a mark far out, and the centre too.", "Densities of states are of both spins, and are converged to about 5%, except beside narrow peaks and in dips. Those at the Fermi level are averaged over about 0.1 eV, so beside a steep edge they take in its tail.", "The rest of the states lies in shells that aren't named, such as most elements' outer s, or in no orbital, as between the atoms. Most metals' empty p shells aren't projected on, so their neighbours' counts and shares take in part of that weight.", "The d shell of Y is wide enough to take in part of the neighbours' states, so its weight in the filled states and at the Fermi level can be too high."], "structure": {"cell": {"a": 9.994, "b": 3.93, "c": 15.004, "beta": 106.37}, "sites": [["Y", "4i", 0.0356, 0, 0.39], ["Y", "4i", 0.1068, 0, 0.9232], ["Y", "4i", 0.2458, 0, 0.2381], ["Rh", "4i", 0.2653, 0, 0.6242], ["Cu", "4i", 0.3644, 0, 0.4652], ["Cu", "4i", 0.3992, 0, 0.9241], ["Cu", "4i", 0.4697, 0, 0.7735]], "relaxed_in": "r²SCAN", "starting_structure": "a calculated one from the Alexandria database"}, "values": {"filled_shells": {"Y 4d": {"electrons_per_atom": 2.1, "centre_eV": -2.11, "lower_mark_eV": -4.2, "upper_mark_eV": -0.3}, "Rh 4d": {"electrons_per_atom": 8.5, "centre_eV": -2.42, "lower_mark_eV": -3.9, "upper_mark_eV": -1.2}, "Cu 3d": {"electrons_per_atom": 9.7, "centre_eV": -3.26, "lower_mark_eV": -3.9, "upper_mark_eV": -2.2}}, "states_at_the_fermi_level_per_eV_per_atom": 0.61, "mean_states_per_eV_per_atom_in_ranges_from_the_fermi_level": {"−1.5 to 0 eV": 0.61, "−0.3 to 0 eV": 0.58, "0 to 0.3 eV": 0.62, "0 to 1.5 eV": 0.79}, "shares_at_the_fermi_level_percent": {"Y 4d": 57, "Rh 4d": 9, "Cu 3d": 6, "the rest": 28}, "states_at_the_fermi_level_per_eV_per_atom_of_its_element": {"Y 4d": 0.82, "Rh 4d": 0.38, "Cu 3d": 0.086}}, "ground_state": {"method": "r²SCAN", "program": "our DFT code", "energy_above_hull_meV_per_atom": 62, "magnetic_order": "none"}, "notes_on_the_results": {"notes": ["Within 1.5 eV of the Fermi level the density of states, per eV and atom and averaged over about 0.1 eV, is highest (1.10) at the lower end of that range. Within 1.5 eV of the Fermi level it is lowest (0.50) at −0.70 eV."]}, "run_times": {"this_property": ["Our DFT code, r²SCAN single point with density of states (14 atoms, 10×10×10 k-mesh, 18×18×18 k-mesh for the density of states): 11 min on 16 vCPUs (Intel Xeon)."]}}